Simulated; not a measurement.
{"formula": "Rb3Ca2Br3Cl4", "space_group": "Immm", "property": "Bader charges", "method": {"name": "r²SCAN+rVV10, with Bader's analysis of the density", "program": "our DFT code", "known_error": "In our tests on over 100 crystals, our DFT code's and VASP's mean charges of an element differed by 0.01 e in the median, and by about 0.3 e at most, in perchlorates, where our DFT code's match a calculation with all the electrons."}, "notes": ["A Bader charge is not an oxidation state: in a salt it's usually smaller, and in an alloy it also counts how the atoms share the space.", "Our own script averages the atoms' charges, and gives any maximum of the density on a bond between two like atoms of a non-metal or metalloid to those atoms.", "The remaining notes are on the crystal's structure and ground state.", "The gap of a halide in r²SCAN+rVV10 is typically 25 to 35% too narrow, by our tests."], "values": {"mean_charges_e": {"Rb": 0.89, "Ca": 1.56, "Br": -0.81, "Cl": -0.84}, "mean_basin_volumes_Å3": {"Rb": 31.1, "Ca": 12.7, "Br": 40.8, "Cl": 38.2}}, "structure": {"cell": {"a": 5.309, "b": 5.604, "c": 27.485}, "sites": [["Rb", "2a", 0, 0, 0], ["Rb", "4i", 0, 0, 0.1832], ["Ca", "4i", 0, 0, 0.3952], ["Br", "2c", 0.5, 0.5, 0], ["Br", "4j", 0.5, 0, 0.0968], ["Cl", "4i", 0, 0, 0.2987], ["Cl", "4j", 0.5, 0, 0.3972]], "relaxed_in": "r²SCAN+rVV10", "starting_structure": "a calculated one from the Alexandria database"}, "ground_state": {"method": "r²SCAN+rVV10", "program": "our DFT code", "energy_above_hull_meV_per_atom": 45, "magnetic_order": "none"}, "notes_on_the_results": {"notes": ["The basins leave out 4% of the cell, where the density is under 0.001 electrons per bohr³."]}, "run_times": {"this_property": ["Our DFT code, r²SCAN+rVV10 single point with Bader charges (12 atoms, 100 k-points): 36 s on 4 vCPUs (Intel Xeon)."]}}